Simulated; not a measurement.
{"formula": "SrMgAsF", "space_group": "P4/nmm", "property": "band gap", "method": {"name": "HSE06, without phonons or spin–orbit coupling, but for the values that name the coupling", "program": "dft", "known_error": "In our tests on 150 semiconductors to which it gave 1 to 4 eV, HSE06 missed the measured gap by 0.3 eV on average, and was up to about 1 eV too narrow in ionic ones."}, "notes": ["In our tests on 16 gaps under 4 eV, HSE06 with the coupling was 0.2 eV narrower than measured on average, and it can be 1 eV narrower in an ionic crystal."], "structure": {"origin_choice": 2, "cell": {"a": 4.261, "c": 9.153}, "sites": [["Sr", "2c", 0.25, 0.25, 0.3567], ["Mg", "2a", 0.75, 0.25, 0], ["As", "2c", 0.25, 0.25, 0.8263], ["F", "2b", 0.75, 0.25, 0.5]], "relaxed_in": "r²SCAN", "starting_structure": "a calculated one, made by putting other elements into a structure from the Materials Project or the Crystallography Open Database and relaxing it with the learned potential PET-OMat"}, "values": {"band_gap_eV": 2.16, "gap_type": "direct", "valence_top_at": "Γ", "conduction_bottom_at": "Γ", "least_direct_gap_eV": 2.16, "band_gap_with_spin_orbit_eV": 2.08}, "ground_state": {"method": "r²SCAN", "program": "dft", "energy_above_hull_meV_per_atom": 19, "band_gap_eV": 1.94, "magnetic_order": "none"}, "notes_on_the_results": {"notes": ["The gap with spin–orbit coupling is HSE06's, less the 0.08 eV that the coupling takes from the gap in r²SCAN on this structure."]}, "run_times": {"this_property": ["HSE06 single point with band energies (8 atoms, 64 k-points, bands at 1 k-point): 17 s on 16 vCPUs (AMD EPYC).", "r²SCAN+SOC single point with band energies (8 atoms, 64 k-points, with a search for the band edges over many further k-points): 8 s on 16 vCPUs (AMD EPYC).", "Together these used 6.7 vCPU-minutes.", "Of these, the runs added for a study of the band edges with spin–orbit coupling (methods run: r²SCAN+SOC) used 2.1 vCPU-minutes.", "A calculation may also rest on runs that weren't added for it."]}}